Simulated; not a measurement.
{"formula": "CaLaPd2Al4", "space_group": "Amm2", "property": "optical response and colour of a metal", "method": {"name": "r²SCAN", "program": "dft", "known_error": "In our tests on 21 metals, its reflectance near 633 nm missed the measured one by 4 percentage points in the median, but by 19 to 28 in copper, TiN and AuAl₂, and in an earlier test by 38 in VN."}, "notes": ["The spectrum is that of independent particles, without local fields or spin–orbit coupling. The free electrons' damping isn't calculated, but taken as 0.1 eV. The transitions between bands are smeared by 0.1 eV, and their lifetimes, which would smooth peaks and dips, are left out.", "A reflectance is a flat surface's at normal incidence, and the colour is that of its mirror reflection in daylight. They and ε are means over polarisations. The film is free-standing and has that mean ε, and the sunlight is AM1.5G. The sphere is far smaller than the wavelength, and a value for a range is a mean over photon energy.", "r²SCAN misplaces the f levels of La, so the transitions from or to them are unreliable.", "The lowest plasmon is taken as the first energy at which ε₁ rises through zero with an ε₂ under 2, or under 5 if that zero is sharp. The strongest peak of energy loss can lie far higher. Over 8 eV ε₁ often grazes zero, so the plasmon can be many eV wide, and another zero could have counted. Its energy hasn't been tested against measurement."], "values": {"unscreened_plasma_energy_of_free_electrons_eV": 3.71, "least_unscreened_plasma_energy_over_polarisations_eV": 3.42, "polarisation_of_plasmon_and_onset": "along b", "lowest_plasmon_eV": 13.13, "interband_onset_eV": null, "reflectance_percent": {"450 nm": 55, "550 nm": 53, "633 nm": 52, "650 nm": 52}, "permittivity_at_633_nm": {"ε1": -0.38, "ε2": 17}, "interband_ε2": {"0.5 eV": 75, "0.75 eV": 38, "1 eV": 26, "1.25 eV": 22, "1.5 eV": 17, "2 eV": 17, "3 eV": 10, "5 eV": 6.3}, "plasmonic_quality_−ε1/ε2_at_633_nm": 0.02, "colour_CIELAB": {"L*": 78, "a*": 0, "b*": -2, "C*": 2}, "sunlight_absorbed_by_an_opaque_piece_percent": 42, "daylight_through_a_10_nm_film_percent": 26, "width_of_hyperbolic_range_eV": 0.0, "absorption_of_a_small_sphere_in_water_um2_per_um3": {"400 to 700 nm": 19, "700 to 1350 nm": 7.0}, "mean_interband_ε2_from_800_to_2500_nm": 32}, "structure": {"cell": {"a": 7.231, "b": 4.236, "c": 10.919}, "sites": [["Ca", "2a", 0, 0, 0], ["La", "2b", 0.5, 0, 0.1093], ["Pd", "2a", 0, 0, 0.2718], ["Pd", "2b", 0.5, 0, 0.8352], ["Al", "4c", 0.1898, 0, 0.7243], ["Al", "4c", 0.3053, 0, 0.3884]], "relaxed_in": "r²SCAN", "starting_structure": "a calculated one from the Open Quantum Materials Database"}, "ground_state": {"method": "r²SCAN", "program": "dft", "energy_above_hull_meV_per_atom": 19, "magnetic_order": "none"}, "notes_on_the_results": {"notes": ["The free electrons' plasma energy is 3.71 eV (3.4 along a, 4.2 along b and 3.4 along c). The plasmon is given for light polarised along b, where the crystal conducts best. That polarisation's ε₁ first rises through zero at 3.88 eV, but with an ε₂ of 6.2 that is too damped to count as a plasmon. The lowest zero that is sharp, or has little loss, is the plasmon at 13.13 eV.", "For light polarised along b, the ε₂ of the transitions between bands is already over 1 at 0.3 eV, the lowest energy that is looked at, so no onset is given. A clear window, in which it stays under 1 just above the plasmon, is looked for only where the plasmon lies under 5 eV.", "At 633 nm, by axis, ε is 1.1 + 16i along a, −3.2 + 16i along b and 0.96 + 20i along c. Depending on the polarisation, it reflects 49% along a, 54% along b and 53% along c, a contrast of 5 points.", "The absorption of a small sphere of it in water has no strong, clear peak between 0.5 and 5 eV, but rises to 75 μm² per μm³ by 5 eV. The sphere's plasmon needs ε₁ near −3.5 and a small ε₂.", "From 3.88 eV to 5.67 eV, ε₁ is negative for one polarisation and positive for another, and that is the widest of several such stretches. But to count as hyperbolic it has to be larger in size than ε₂ in both, and no such range is 0.05 eV wide. Within that stretch it comes nearest at 4.32 eV, where ε is −3.6 + 8.0i along a, 1.2 + 6.9i along b and −1.1 + 5.1i along c."]}, "run_times": {"this_property": ["r²SCAN single point with independent-particle optics (8 atoms, 360 k-points, 111 bands, k·p interpolation between the k-points): 2.2 min on 4 vCPUs (AMD EPYC)."]}}